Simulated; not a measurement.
{"formula": "Au2SeS", "space_group": "Cm", "property": "effective masses", "method": {"name": "r²SCAN+rVV10 without spin–orbit coupling or phonons, as the bare bands' conductivity masses, averaged over each edge's carriers at 300 K", "program": "The DFT code and BoltzTraP2 26.3.1"}, "notes": ["The layers lie in the bc plane.", "A carrier's mass is the harmonic mean over directions.", "The distance to the next band is the least at one k-point, among the states within 0.1 eV of the edge.", "Coordinates of k are in the reciprocal axes of the conventional cell."], "caution": "Some of these results are doubtful; see the notes after them.", "values": {"electron_mass_mₑ": 0.26, "electron_masses_by_direction_mₑ": {"at 19° from [101]": 0.17, "along b": 0.19, "at 3° from [10−1]": 2.7}, "electron_mass_within_layers_mₑ": 0.24, "electron_density_of_states_mass_mₑ": 0.82, "effective_density_of_conduction_states_at_300_K_per_cm3": 1.9e+19, "conduction_bottom_at": "near k = (0.98, 0.29, 0.02)", "distance_to_the_next_conduction_band_eV": 3.26, "hole_mass_mₑ": 0.54, "hole_masses_by_direction_mₑ": {"at 10° from [101]": 0.32, "along b": 0.62, "at 6° from [10−1]": 1.3}, "hole_mass_within_layers_mₑ": 0.61, "hole_density_of_states_mass_mₑ": 1.0, "effective_density_of_valence_states_at_300_K_per_cm3": 2.7e+19, "valence_top_at": "near k = (0.83, 0, −0.38)", "distance_to_the_next_valence_band_eV": 0.59}, "structure": {"cell": {"a": 8.284, "b": 3.59, "c": 6.262, "beta": 104.91}, "sites": [["Au", "2a", 0, 0, 0], ["Au", "2a", 0.4996, 0, 0.4857], ["Se", "2a", 0.1581, 0, 0.7236], ["S", "2a", 0.8529, 0, 0.2667]], "relaxed_in": "r²SCAN+rVV10", "starting_structure": "a calculated one from the Open Quantum Materials Database"}, "ground_state": {"method": "r²SCAN+rVV10", "program": "dft", "energy_above_hull_meV_per_atom": 4, "magnetic_order": "none"}, "notes_on_the_results": {"notes": ["The gap of these bands, 0.25 eV, is well under HSE06's with spin–orbit coupling, 0.55, so a light band's mass is probably too light.", "The remaining notes are on the crystal's structure and ground state.", "In r²SCAN+rVV10, a gap as narrow as this crystal's is often half the real one, or less."], "on_the_method": {"known_error": "These bands' gap is far from HSE06's, which our tests don't cover, and a light band's mass can then be off by a factor of two or more."}}, "run_times": {"this_property": ["r²SCAN+rVV10 single point with band energies, 6 runs (4 atoms, 240 k-points): from 9 s (bands at 2 k-points) to 71 s (bands at 283 k-points) on 4 vCPUs (AMD EPYC), summing to 3.0 min.", "BoltzTraP2, band interpolation and Boltzmann transport (4 atoms, 2 bands, 648 irreducible k-points): 14 s on 4 vCPUs (AMD EPYC).", "Together these used 13 vCPU-minutes."]}}